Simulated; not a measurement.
{"formula": "BaSr(CO3)2", "space_group": "C2/c", "property": "refractive index and optical absorption", "method": {"name": "r²SCAN by independent particles, moved to HSE06's gap, without excitons, local fields, phonons or spin–orbit coupling", "program": "dft", "known_error": "In our tests on 54 crystals with direct gaps over 1.2 eV, it missed the refractive index measured below the gap by 3% on average, while Abbe numbers were about a quarter too high, and absorption near the edge was often only half the measured."}, "notes": ["Local fields, which are strong in a molecule or a molecular ion, would lower the index most along its bonds, and can halve the birefringence, though they hardly changed a carbonate's.", "The onsets share the error of HSE06's gap. In our tests on 19 crystals other than halides to which it gave over 6 eV, HSE06 missed the measured gap, mostly an edge of absorption, by 0.65 eV on average, and was usually too narrow.", "Coordinates of k are in the reciprocal axes of the conventional cell.", "The remaining notes are on the crystal's structure and ground state.", "The gap in r²SCAN is typically 20 to 30% too narrow, by our tests."], "structure": {"cell": {"a": 8.672, "b": 10.243, "c": 7.024, "beta": 111.14}, "sites": [["Ba", "4e", 0, 0.1452, 0.25], ["Sr", "4e", 0, 0.5985, 0.25], ["C", "8f", 0.2475, 0.3802, 0.28], ["O", "8f", 0.1074, 0.3809, 0.1302], ["O", "8f", 0.1711, 0.2266, 0.6656], ["O", "8f", 0.1997, 0.0135, 0.6187]], "relaxed_in": "r²SCAN", "starting_structure": "a calculated one from the Alexandria database"}, "values": {"refractive_index_at_long_wavelengths": 1.63, "electronic_permittivity": 2.65, "refractive_index_at_589_nm": 1.64, "refractive_index_at_589_nm_by_polarisation": {"at 29° from c": 1.54, "along b": 1.69, "at 51° from a": 1.7}, "birefringence_at_long_wavelengths": 0.151, "birefringence_at_589_nm": 0.159, "abbe_number": 65, "onset_of_direct_absorption_at_1_per_μm_eV": 7.29, "onset_above_band_gap_eV": 0.64, "onset_of_direct_absorption_at_10_per_μm_eV": 8.12, "direct_absorption_at_589_nm_per_μm": 0, "efficiency_of_an_ideal_solar_cell_0.5_μm_thick_by_direct_absorption_percent": 0.0}, "ground_state": {"method": "r²SCAN", "program": "dft", "energy_above_hull_meV_per_atom": 15, "magnetic_order": "none"}, "notes_on_the_results": {"notes": ["Every transition is moved up by 1.23 eV, which makes the least direct gap 6.80 eV, as in HSE06. The band gap in HSE06 is 6.65 eV, and without phonons nothing is absorbed between the two.", "The transition across r²SCAN's least direct gap, at a point near k = (0.41, 0, −0.44), is forbidden or nearly so: its Kane energy 2|p|²/m is under 0.01 eV. The first transition at that point whose mean Kane energy is 1 eV or more lies 1.44 eV higher.", "Direct absorption that is under 1 per μm, but can still matter in a thick piece, begins at the least direct gap of 6.80 eV.", "Some polarisation reaches 1 per μm at 7.22 eV, and at 7.97 eV all of them do, a spread of 0.75 eV. The first polarisation lies at 48° from c and the last at 34° from c, 82° apart.", "Up to 14 eV, the mean ε₂, smoothed, has a peak of 4.2 at 9.0 eV."]}, "run_times": {"this_property": ["HSE06 single point with band energies (20 atoms, 3×3×3 k-mesh, bands at 7 k-points): 26 s on 16 vCPUs (AMD EPYC).", "r²SCAN single point with independent-particle optics, 2 runs (20 atoms, 64 k-points): 30 s (1 k-point for the optics, 63 empty bands) and 9.8 min (86 empty bands) on 4 vCPUs (AMD EPYC).", "Together these used 48 vCPU-minutes."]}}